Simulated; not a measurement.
{"formula": "CrPd3Pt12", "space_group": "P4/mmm", "property": "Bader charges", "method": {"name": "r²SCAN, with Bader's analysis of the density", "program": "our DFT code", "known_error": "In our tests on over 100 crystals, our DFT code's and VASP's mean charges of an element differed by 0.01 e in the median, and by about 0.3 e at most, in perchlorates, where our DFT code's match a calculation with all the electrons."}, "notes": ["Sites are numbered by element in the order of the structure's list, and are given only where an element's atoms differ by 0.05 e or more.", "A Bader charge is not an oxidation state: in a salt it's usually smaller, and in an alloy it also counts how the atoms share the space.", "Our own script averages the atoms' charges, and gives any maximum of the density on a bond between two like atoms of a non-metal or metalloid to those atoms.", "Electrons between the atoms, as in an electride, count as an atom's unless the density has a maximum there.", "The values leave out spin–orbit coupling.", "The remaining notes are on the crystal's structure and ground state.", "r²SCAN puts the magnetic metals Cr, Fe and Co too low in energy beside many of their compounds, so one that has been made can seem unstable, most of all where that element is among its competing phases.", "r²SCAN can give a metal moments that are too large, or that the real one lacks, and can choose the wrong order."], "structure": {"cell": {"a": 3.916, "c": 15.724}, "sites": [["Cr", "1a", 0, 0, 0], ["Pd", "1b", 0, 0, 0.5], ["Pd", "2g", 0, 0, 0.2485], ["Pt", "1c", 0.5, 0.5, 0], ["Pt", "1d", 0.5, 0.5, 0.5], ["Pt", "2h", 0.5, 0.5, 0.2481], ["Pt", "4i", 0, 0.5, 0.1212], ["Pt", "4i", 0, 0.5, 0.3745]], "relaxed_in": "r²SCAN", "starting_structure": "a calculated one from the Alexandria database"}, "values": {"mean_charges_e": {"Cr": 1.22, "Pd": 0.18, "Pt": -0.15}, "charges_of_unlike_sites_e": {"Pt1": -0.31, "Pt2": -0.06, "Pt3": -0.09, "Pt4": -0.24, "Pt5": -0.07}, "mean_basin_volumes_Å3": {"Cr": 9.2, "Pd": 13.5, "Pt": 15.9}}, "ground_state": {"method": "r²SCAN", "program": "our DFT code", "energy_above_hull_meV_per_atom": 3, "magnetic_order": "antiferromagnetic"}, "run_times": {"this_property": ["Our DFT code, r²SCAN single point with Bader charges (32 atoms, 432 k-points, spin-polarised): 3.8 min on 16 vCPUs (AMD EPYC)."]}}